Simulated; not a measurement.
{"material": "amorphous SiO₂/largely crystalline HfO₂ with an oxide layer of P, at 3.6×10¹⁴ cations/cm²", "family": "thinner and thicker dipole layers between amorphous silica and largely crystalline hafnia", "design": {"dopant": "P", "codopant": null, "share": 50, "cations": 4}, "added_cations_1e14_per_cm2": {"P": 3.63}, "method": "Learned potentials made this structure. NEP89 quenched the two films, and PET-MAD relaxed them, and then, with every mass set to 25 u, melted the middle of the stack at 5000 K, held it at 3200 K for 4.5 ps, cooled it to 1400 K in 9 ps and then to 100 K, and relaxed it. r²SCAN at 500 eV (PAW, Γ point, dipole correction) then relaxed it for up to 12 steps, towards 0.12 eV/Å. Atoms tagged 0 stayed where the potentials put them, and those tagged 2 moved as one body. The undoped stacks' and crystalline oxides' values were calculated beforehand in the DFT code, with the same PAW files. A threshold shift is the vacuum step of a blank, which is the same stack with a layer of HfO₂, less this stack's. In trials with P alone, at eight cations a cell, no chain of bonds joined the silica to the hafnia in 3 of 16 cells. The shift of such a cell is that of two separate faces with the oxide between them, and not of a bonded gate stack. The blank's layer has as many cations as this one. What HSE06 adds to the blank is taken from a blank with eight. No cell was tested for whether bonds still join the silica to the hafnia.", "check_against_measurements": "At this dose the method failed its check. With La, Al and Y, mean shifts from the blank were 0.165 V off, where predicting no shift gives 0.166, though the three came out in the measured order. From the stack with no layer, which wasn't the check's zero, they were 0.05 V off. The measured values were interpolated or scaled from other doses, and the other elements and quantities are unchecked at this one. No measured shift was compared for P.", "limits": "There is no silicon channel, gate metal or fixed charge, and the layer was put at the interface by hand. The potentials have no explicit long-range electrostatics. PET-MAD's energies favour large dipoles more than r²SCAN's do, so it probably exaggerates differences between layers. The slab's free faces can set its gap. The melt's height is fixed by an assumed volume for each oxide, which the added thickness mostly repeats.", "note": "This is one small glass. Its step scatters from glass to glass by 0.6 to 1.2 V, depending on the layer, so only the mean of many is a prediction. A state's shares are as the DFT code divides it among the atoms, and another division would give other shares.", "zero_of_the_shifts": "The blank only adds HfO₂ to HfO₂, which should shift nothing, yet its vacuum step lies 0.21 ± 0.05 V from that of the stack with no layer, for an unknown cause. So the zero of these shifts is unsure by about that much, and those from the blank were mostly more negative than the measured ones.", "threshold_shift_of_all_cells_V": {"mean": -0.43, "standard_error": 0.091, "cells": 123, "mean_from_the_stack_with_no_layer": -0.207}, "left_out_of_the_mean_because": "the gap was under 0.2 eV", "r2SCAN": {"vacuum_step_hafnia_less_silica_eV": -1.48, "slab_gap_eV": 0.037, "highest_filled_state_shares": {"O": 0.96, "Si": 0.0, "Hf": 0.04, "P": 0.0}, "lowest_empty_state_shares": {"O": 0.96, "Si": 0.0, "Hf": 0.04, "P": 0.0}, "threshold_shift_V": -0.767, "largest_force_left_eV_per_angstrom": 0.052, "dopants": {"P": {"effective_coordination_number": 3.35, "oxygen_bond_angstrom": 1.527, "share_of_its_oxygens_on_Si": 0.31, "share_of_its_oxygens_on_Hf": 0.46}}, "Si_O_Si_bridges": 42, "oxygens_on_one_Si": 12, "O_O_bonds": 0}, "structure_from_the_learned_potentials": {"cell_angstrom": [10.5, 10.5, 28.0], "elements": "O O O O Si Si O Si Si Si Si O O Si O O O O Si O O O Si O O O Si Si O Si Si Si Si O O O O Si O O O Si O Si O O O O Si O O O O O O Si Si O Si O O O O O Si O O O O Si O O Hf O O O O O O O O O O O O O O Hf O Hf O Hf O O Hf O O O O O Hf Hf O Hf O O O O O Hf O Hf Hf Hf O Hf O Hf O Hf O O O O O O Hf Hf Hf O Hf O O O Hf Hf Hf O O O O Hf Hf O O P O P O O O O P O P O O O", "tags": "11100110101111110100100100100100010101110111101110000011010011101010010111211112112221122211221212112121222222211222121212121112221211212112111211111111111111", "positions_angstrom": [[1.438, 2.61, 9.478], [2.342, 4.776, 16.891], [2.617, 4.26, 13.55], [1.158, 9.436, 7.089], [10.282, 9.322, 7.896], [6.437, 6.093, 12.589], [4.618, 0.997, 12.398], [3.871, 9.848, 6.404], [1.54, 3.772, 12.445], [7.702, 5.45, 6.355], [3.973, 0.161, 9.294], [3.618, 7.265, 10.26], [1.538, 4.674, 11.064], [7.401, 7.557, 15.141], [3.147, 6.626, 12.787], [0.072, 3.775, 13.07], [6.388, 6.367, 6.156], [0.287, 0.782, 11.053], [8.786, 3.986, 8.748], [4.925, 8.612, 6.234], [10.247, 4.628, 9.039], [4.45, 1.598, 8.725], [5.206, 7.167, 6.916], [8.556, 1.657, 12.481], [5.641, 7.363, 8.482], [8.546, 9.056, 5.316], [3.093, 7.804, 11.714], [4.771, 2.083, 7.212], [7.656, 3.997, 5.62], [1.245, 4.24, 9.53], [1.164, 9.407, 5.478], [3.706, 4.853, 7.812], [9.131, 0.048, 5.718], [4.74, 5.075, 9.081], [3.899, 6.18, 6.876], [8.386, 3.22, 10.126], [9.299, 10.493, 7.348], [8.029, 1.872, 10.976], [4.096, 8.949, 12.249], [7.403, 3.588, 14.46], [9.624, 7.906, 7.435], [9.739, 10.143, 10.689], [5.258, 5.171, 13.244], [0.166, 7.991, 12.565], [5.156, 10.045, 10.215], [0.422, 7.996, 5.069], [2.686, 0.387, 10.234], [5.971, 6.566, 11.082], [5.015, 6.551, 9.77], [3.931, 3.467, 6.98], [6.352, 2.299, 7.08], [4.395, 0.877, 6.168], [0.125, 0.099, 5.012], [2.744, 9.601, 5.219], [9.568, 9.136, 11.982], [1.651, 1.527, 10.686], [9.46, 7.758, 5.799], [6.587, 7.351, 16.523], [7.792, 2.586, 6.426], [8.871, 6.288, 5.579], [7.754, 5.222, 12.443], [6.617, 1.236, 14.588], [6.642, 7.282, 13.708], [8.246, 1.367, 5.436], [5.239, 10.024, 11.873], [8.867, 2.793, 7.637], [8.41, 0.461, 10.222], [2.251, 5.004, 8.51], [7.91, 5.144, 7.96], [3.726, 5.41, 13.623], [3.472, 9.816, 7.991], [10.361, 9.284, 9.478], [4.137, 2.494, 16.863], [8.066, 9.067, 15.101], [1.403, 9.531, 22.985], [5.502, 6.433, 18.953], [1.433, 6.761, 15.514], [9.72, 4.263, 15.762], [2.729, 6.004, 19.407], [6.646, 6.033, 22.988], [0.012, 0.183, 18.26], [3.787, 5.818, 15.206], [1.718, 7.781, 21.168], [9.461, 9.536, 22.936], [9.457, 6.04, 22.943], [5.457, 9.097, 18.641], [0.178, 2.92, 18.051], [5.498, 0.784, 22.557], [4.248, 4.291, 20.975], [8.09, 6.037, 21.466], [4.959, 2.979, 15.048], [3.937, 7.761, 18.901], [4.248, 0.784, 20.97], [6.973, 4.286, 21.172], [9.191, 4.96, 13.802], [6.972, 0.785, 21.172], [0.143, 5.666, 18.266], [4.204, 6.043, 22.933], [7.942, 5.984, 19.157], [6.402, 2.015, 11.063], [5.502, 4.285, 22.56], [7.026, 7.794, 18.528], [6.972, 7.785, 21.175], [6.449, 4.42, 18.945], [1.721, 0.784, 21.168], [9.5, 0.785, 20.982], [9.46, 2.535, 22.937], [6.647, 9.535, 22.988], [1.718, 4.287, 21.163], [2.836, 9.533, 21.452], [4.205, 9.536, 22.925], [1.818, 0.749, 18.637], [6.616, 0.638, 18.878], [0.255, 0.783, 22.563], [9.499, 4.287, 20.983], [5.497, 7.784, 22.561], [0.724, 9.03, 16.407], [0.256, 4.284, 22.564], [10.133, 6.522, 12.79], [0.253, 7.782, 22.566], [7.079, 2.532, 19.481], [1.402, 6.03, 22.986], [7.857, 9.538, 19.331], [1.402, 2.537, 22.979], [9.399, 0.879, 15.407], [2.504, 2.579, 19.346], [8.135, 0.206, 13.839], [2.838, 6.035, 21.455], [8.088, 9.535, 21.464], [4.205, 2.536, 22.924], [9.236, 2.585, 16.804], [6.646, 2.535, 22.984], [0.421, 8.603, 14.064], [5.228, 1.144, 17.592], [8.09, 2.535, 21.463], [9.057, 5.782, 17.219], [2.837, 2.536, 21.45], [2.516, 1.361, 16.938], [7.864, 4.065, 17.483], [9.5, 7.782, 20.982], [2.761, 9.529, 19.287], [1.517, 4.408, 18.813], [9.359, 9.82, 16.97], [4.247, 7.783, 20.972], [4.411, 3.407, 11.574], [1.457, 8.445, 15.226], [2.815, 8.841, 14.876], [6.218, 2.69, 14.211], [4.845, 3.919, 17.977], [8.019, 0.915, 17.484], [6.692, 9.907, 12.528], [8.622, 6.452, 15.202], [2.69, 6.116, 16.24], [2.005, 2.274, 12.052], [5.301, 2.383, 12.115], [8.891, 7.897, 17.51], [3.225, 7.206, 17.117], [1.513, 8.206, 11.66]]}, "structure_after_r2SCAN": {"cell_angstrom": [10.5, 10.5, 28.0], "elements": "O O O O Si Si O Si Si Si Si O O Si O O O O Si O O O Si O O O Si Si O Si Si Si Si O O O O Si O O O Si O Si O O O O Si O O O O O O Si Si O Si O O O O O Si O O O O Si O O Hf O O O O O O O O O O O O O O Hf O Hf O Hf O O Hf O O O O O Hf Hf O Hf O O O O O Hf O Hf Hf Hf O Hf O Hf O Hf O O O O O O Hf Hf Hf O Hf O O O Hf Hf Hf O O O O Hf Hf O O P O P O O O O P O P O O O", "tags": "11100110101111110100100100100100010101110111101110000011010011101010010111211112112221122211221212112121222222211222121212121112221211212112111211111111111111", "positions_angstrom": [[1.472, 2.65, 9.447], [1.765, 5.155, 16.603], [2.49, 4.284, 13.556], [1.158, 9.436, 7.089], [10.282, 9.322, 7.896], [6.246, 6.19, 12.601], [4.504, 1.028, 12.3], [3.871, 9.848, 6.404], [1.406, 3.811, 12.433], [7.702, 5.45, 6.355], [3.909, 0.185, 9.277], [3.527, 7.366, 10.181], [1.463, 4.701, 11.057], [7.07, 7.719, 15.089], [2.924, 6.638, 12.622], [-0.054, 3.959, 13.075], [6.388, 6.367, 6.156], [0.146, 0.907, 10.905], [8.786, 3.986, 8.748], [4.925, 8.612, 6.234], [10.238, 4.625, 9.032], [4.45, 1.598, 8.725], [5.206, 7.167, 6.916], [8.398, 1.722, 12.42], [5.641, 7.363, 8.482], [8.546, 9.056, 5.316], [2.963, 7.886, 11.623], [4.771, 2.083, 7.212], [7.656, 3.997, 5.62], [1.237, 4.263, 9.511], [1.164, 9.407, 5.478], [3.706, 4.853, 7.812], [9.131, 0.048, 5.718], [4.699, 5.102, 9.108], [3.899, 6.18, 6.876], [8.309, 3.313, 10.137], [9.299, 10.493, 7.348], [7.887, 1.956, 10.912], [3.98, 8.969, 12.27], [7.269, 3.411, 14.574], [9.624, 7.906, 7.435], [9.589, 10.277, 10.561], [5.086, 5.267, 13.271], [0.042, 8.29, 12.5], [5.062, 10.013, 10.189], [0.422, 7.996, 5.069], [2.62, 0.424, 10.226], [5.841, 6.625, 11.088], [4.929, 6.604, 9.742], [3.931, 3.467, 6.98], [6.352, 2.299, 7.08], [4.395, 0.877, 6.168], [0.125, 0.099, 5.012], [2.744, 9.601, 5.219], [9.375, 9.331, 11.898], [1.577, 1.57, 10.654], [9.46, 7.758, 5.799], [6.194, 7.47, 16.43], [7.792, 2.586, 6.426], [8.871, 6.288, 5.579], [7.592, 5.331, 12.564], [6.367, 1.123, 14.426], [6.368, 7.448, 13.646], [8.246, 1.367, 5.436], [5.11, 10.038, 11.824], [8.867, 2.793, 7.637], [8.254, 0.573, 10.109], [2.251, 5.004, 8.51], [7.91, 5.144, 7.96], [3.531, 5.499, 13.539], [3.472, 9.816, 7.991], [10.273, 9.313, 9.481], [3.671, 2.619, 16.527], [7.742, 9.216, 15.128], [0.759, 9.742, 22.788], [4.939, 6.624, 18.782], [1.138, 7.182, 15.221], [9.368, 4.529, 15.711], [2.177, 6.235, 19.182], [6.001, 6.243, 22.791], [-0.507, 0.622, 18.12], [3.471, 6.072, 15.078], [1.073, 7.991, 20.971], [8.817, 9.746, 22.738], [8.813, 6.25, 22.746], [4.973, 9.311, 18.542], [-0.433, 3.182, 17.708], [4.854, 0.994, 22.36], [3.604, 4.501, 20.778], [7.446, 6.247, 21.269], [4.759, 2.964, 14.867], [3.428, 8.019, 18.724], [3.604, 0.994, 20.773], [6.329, 4.496, 20.975], [9.151, 5.28, 13.742], [6.328, 0.995, 20.975], [-0.43, 5.682, 18.316], [3.56, 6.254, 22.736], [7.358, 6.14, 19.033], [6.265, 2.107, 10.975], [4.858, 4.495, 22.363], [6.523, 7.962, 18.419], [6.328, 7.995, 20.978], [5.816, 4.615, 18.697], [1.077, 0.994, 20.971], [8.856, 0.995, 20.785], [8.815, 2.745, 22.74], [6.002, 9.745, 22.791], [1.074, 4.497, 20.966], [2.192, 9.743, 21.255], [3.56, 9.746, 22.728], [1.37, 0.964, 18.394], [6.035, 0.849, 18.673], [-0.389, 0.993, 22.366], [8.855, 4.497, 20.786], [4.853, 7.994, 22.364], [0.138, 9.227, 16.375], [-0.388, 4.494, 22.367], [10.019, 6.824, 12.795], [-0.391, 7.992, 22.369], [6.405, 2.745, 19.28], [0.758, 6.24, 22.789], [7.399, 9.791, 19.054], [0.758, 2.747, 22.782], [9.015, 1.02, 15.333], [1.882, 2.776, 19.165], [7.993, 0.195, 13.671], [2.194, 6.245, 21.258], [7.444, 9.745, 21.267], [3.561, 2.746, 22.727], [8.564, 2.762, 16.38], [6.002, 2.745, 22.787], [0.176, 9.083, 13.94], [4.596, 1.251, 17.422], [7.446, 2.745, 21.266], [8.538, 5.937, 17.172], [2.193, 2.746, 21.253], [1.943, 1.702, 16.69], [7.252, 4.297, 17.259], [8.856, 7.992, 20.785], [2.198, 9.727, 19.08], [1.158, 4.622, 18.52], [8.779, 10.021, 17.006], [3.603, 7.993, 20.775], [4.259, 3.47, 11.576], [1.058, 8.883, 15.22], [2.387, 9.466, 15.124], [6.051, 2.597, 14.123], [4.2, 4.076, 17.697], [7.432, 1.165, 17.278], [6.586, 9.912, 12.418], [8.312, 6.65, 15.157], [2.302, 6.443, 15.996], [1.828, 2.294, 12.067], [5.17, 2.425, 12.035], [8.434, 8.026, 17.508], [2.826, 7.489, 16.923], [1.409, 8.407, 11.632]]}, "run_times": ["melt and quench of 2 cells with the learned potential PET-MAD, 64 runs (158 atoms): 2,179 to 6,415 s each on 4 vCPUs (AMD EPYC, Intel Xeon).", "r²SCAN relaxation, 128 runs (158 atoms): 103 to 735 s each on 16 vCPUs (AMD EPYC, Intel Xeon).", "HSE06 single point, 4 runs (158 atoms): 361 to 470 s each on 16 vCPUs (AMD EPYC)."]}